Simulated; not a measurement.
{"formula": "CrCl3", "space_group": "C2/m", "property": "phonon spectrum", "method": {"name": "harmonic phonons by finite displacements in r²SCAN+U+rVV10", "program": "The DFT code for the forces and phonopy 4.13 for the interpolation, with our own scripts for the force constants and sums", "known_error": "In our tests of r²SCAN on magnetic insulators, mostly with a U, the highest optical frequency at Γ, without any longitudinal shift, was typically 1% from the measured one and at worst 35% (17 crystals), and the entropy, which lacks the spins' part, up to 22% too low (4)."}, "notes": ["The force constants are from frozen waves at 6 distinct wavevectors, on a superlattice that is at least 11 Å across.", "The LO–TO splitting is from Born charges and ε∞ found by perturbation theory with PBEsol+U, on the crystal as relaxed in PBEsol+U, with a U of 2.8 eV on Cr, so the longitudinal modes and the highest frequency are less sure than the rest.", "The optical frequencies at Γ are without the shift of the longitudinal modes.", "The sums over the modes are given whether or not the crystal survives to each temperature, and leave out anharmonicity, thermal expansion and the spins' part.", "An instability between the calculated wavevectors could be missed, as could a weak one to a uniform strain.", "The Debye temperature is that of a Debye spectrum with the same mean frequency, and can lie far from the usual one, which rests on the sound waves.", "The dispersion's lines are in the reciprocal axes of the conventional cell, and run from Γ up to the wave that doubles the primitive cell. A point with * is interpolated, which is least sure for the lowest branches, and can make a real mode imaginary. At ζ = 0 the longitudinal modes have their shift for that direction.", "Wavevectors q are in the reciprocal axes of the conventional cell. After ≡ comes the shortest equivalent one.", "The remaining notes are on the crystal's structure and ground state.", "In our tests on five chlorides and bromides, the gap in r²SCAN with a U was up to 1.5 eV too narrow.", "r²SCAN+U+rVV10 can choose the wrong magnetic order, or give one to a crystal that really has none."], "caution": "Some of these results are doubtful; see the notes after them.", "structure": {"cell": {"a": 5.976, "b": 10.345, "c": 6.086, "beta": 108.55}, "sites": [["Cr", "4g", 0, 0.1666, 0], ["Cl", "4i", 0.2211, 0, 0.2331], ["Cl", "8j", 0.251, 0.3236, 0.2307]], "relaxed_in": "r²SCAN+U+rVV10 (U = 1 eV on Cr)", "starting_structure": "a calculated one from the Materials Project"}, "values": {"has_imaginary_modes": false, "highest_frequency_cm-1": 395, "optical_frequencies_at_gamma_cm-1": [116, 118, 124, 164, 166, 171, 174, 211, 211, 245, 247, 256, 256, 297, 298, 298, 315, 316, 342, 343, 378], "highest_longitudinal_frequency_at_gamma_cm-1": 389, "frequencies_at_zone_boundary_cm-1": {"q = (0, 0, 1/2)": [26, 26, 60, 115, 117, 125, 162, 164, 173, 173, 210, 211, 244, 245, 256, 257, 292, 297, 298, 316, 317, 342, 343, 395], "q = (1, 0, 0) ≡ (0, 1, 0)": [49, 75, 82, 119, 136, 136, 141, 144, 157, 162, 192, 215, 247, 247, 259, 260, 294, 297, 298, 320, 344, 349, 367, 372], "q = (1/2, 1/2, 0)": [55, 75, 82, 122, 136, 138, 141, 144, 154, 164, 188, 211, 245, 250, 261, 265, 293, 297, 298, 319, 341, 350, 360, 370], "q = (1/2, 1/2, 1/2)": [59, 78, 80, 115, 138, 139, 140, 143, 152, 164, 189, 216, 243, 249, 260, 262, 292, 297, 300, 321, 335, 354, 366, 367], "q = (1, 0, 1/2) ≡ (0, 1, 1/2)": [64, 77, 82, 119, 137, 139, 140, 143, 152, 165, 186, 211, 243, 250, 265, 265, 293, 296, 300, 322, 330, 359, 359, 360]}, "dispersion_cm-1": {"(ζ, 0, 0)": {"ζ = 0": [0, 0, 0, 116, 118, 124, 164, 166, 171, 174, 211, 211, 245, 247, 256, 258, 297, 298, 298, 316, 342, 343, 359, 381], "ζ = 1/4*": [27, 38, 67, 117, 120, 125, 145, 156, 178, 180, 198, 206, 244, 250, 257, 263, 296, 298, 298, 318, 337, 349, 363, 374], "ζ = 1/2*": [59, 76, 102, 104, 117, 140, 145, 146, 146, 182, 196, 200, 238, 255, 258, 269, 294, 296, 302, 323, 327, 354, 361, 371], "ζ = 3/4*": [71, 80, 97, 112, 119, 122, 141, 146, 154, 185, 193, 201, 237, 256, 257, 269, 294, 295, 306, 319, 329, 355, 362, 373], "ζ = 1": [49, 75, 82, 119, 136, 136, 141, 144, 157, 162, 192, 215, 247, 247, 259, 260, 294, 297, 298, 320, 344, 349, 367, 372]}, "(0, ζ, 0)": {"ζ = 0": [0, 0, 0, 116, 118, 124, 164, 166, 171, 174, 211, 211, 245, 247, 256, 258, 297, 298, 298, 315, 342, 343, 364, 378], "ζ = 1/4*": [14, 25, 43, 117, 118, 124, 152, 162, 177, 179, 205, 210, 246, 247, 256, 259, 297, 297, 298, 315, 343, 346, 366, 376], "ζ = 1/2*": [31, 44, 82, 114, 120, 125, 139, 156, 179, 179, 194, 211, 247, 247, 257, 259, 296, 297, 297, 316, 343, 351, 368, 370], "ζ = 3/4*": [46, 58, 99, 112, 123, 132, 137, 149, 168, 170, 191, 214, 247, 247, 259, 259, 295, 297, 298, 318, 344, 352, 366, 371], "ζ = 1": [49, 75, 82, 119, 136, 136, 141, 144, 157, 162, 192, 215, 247, 247, 259, 260, 294, 297, 298, 320, 344, 349, 367, 372]}, "(0, 0, ζ)": {"ζ = 0": [0, 0, 0, 116, 118, 125, 164, 166, 171, 174, 211, 211, 245, 247, 256, 256, 297, 298, 298, 315, 316, 342, 343, 389], "ζ = 1/8*": [10, 10, 22, 116, 117, 125, 164, 165, 172, 174, 211, 211, 245, 247, 256, 256, 297, 297, 298, 315, 316, 342, 343, 390], "ζ = 1/4*": [18, 19, 42, 116, 116, 126, 163, 164, 172, 174, 211, 211, 245, 245, 256, 256, 295, 297, 298, 316, 316, 342, 343, 392], "ζ = 3/8*": [24, 24, 55, 115, 117, 126, 163, 164, 173, 173, 211, 211, 244, 245, 256, 256, 293, 297, 298, 316, 316, 342, 343, 394], "ζ = 1/2": [26, 26, 60, 115, 117, 125, 162, 164, 173, 173, 210, 211, 244, 245, 256, 257, 292, 297, 298, 316, 317, 342, 343, 395]}}, "density_of_states": {"bin_width_cm-1": 20, "percent_of_modes": [0, 1, 4, 4, 3, 7, 7, 9, 5, 6, 4, 1, 11, 4, 11, 5, 5, 6, 6, 1]}, "mean_frequency_cm-1": 218, "mean_frequency_by_element_cm-1": {"Cr": 253, "Cl": 207}, "debye_temperature_of_the_mean_frequency_K": 419, "widest_gap_cm-1": 19, "branch_groups": [{"branches": 12, "range_cm-1": [0, 216], "kinetic_energy_percent": {"Cl": 79, "Cr": 21}}, {"branches": 4, "range_cm-1": [235, 273], "kinetic_energy_percent": {"Cl": 98}}, {"branches": 3, "range_cm-1": [291, 308], "kinetic_energy_percent": {"Cl": 83, "Cr": 17}}, {"branches": 5, "range_cm-1": [315, 395], "kinetic_energy_percent": {"Cr": 58, "Cl": 42}}], "zero_point_energy_meV_per_atom": 40.6, "vibrational_free_energy_meV_per_atom": {"50 K": 40, "100 K": 37, "200 K": 23, "298 K": -2, "600 K": -119, "1000 K": -332}, "vibrational_entropy_J_per_K_mol_atoms": {"50 K": 2.5, "100 K": 8.3, "200 K": 19.7, "298 K": 28.2, "600 K": 44.7, "1000 K": 57.2}, "isochoric_heat_capacity_J_per_K_mol_atoms": {"50 K": 4.9, "100 K": 12.4, "200 K": 20.0, "298 K": 22.4, "600 K": 24.3, "1000 K": 24.7}, "isochoric_specific_heat_at_298_K_J_per_g_K": 0.567, "mean_on_site_force_constant_N_per_m": {"Cr": 233, "Cl": 106}, "rms_displacement_along_one_axis_at_298_K_Å": {"Cr": 0.103, "Cl": 0.121}, "rms_displacement_along_one_axis_at_0_K_Å": {"Cr": 0.044, "Cl": 0.056}, "rms_displacement_by_axis_at_298_K_Å": {"Cr": {"a": 0.094, "b": 0.094, "c": 0.115}, "Cl": {"a": 0.116, "b": 0.116, "c": 0.128}}}, "measured": ["Measured on CrCl3 (phase not stated): Debye temperature 100 K (calorimetric, Debye fit near T = 0.3 theta).", "Measured on CrCl3 (phase not stated): Debye temperature 100 K (calorimetric).", "Measured: heat capacity 91.8 J/(mol K) (298.15 K, evaluated compilation).", "Measured: heat capacity 91.8 J/(mol K), or 22.95 J/(K·mol of atoms) (298.15 K, evaluated compilation).", "Measured: heat capacity 23 cal/(mol K) (single crystal, 286 to 319 K, constant value given for the temperature range).", "Measured: standard entropy 123 J/(mol K) (298.15 K, evaluated compilation).", "Measured: standard entropy 123 J/(mol K), or 30.75 J/(K·mol of atoms) (298.15 K, evaluated compilation)."], "ground_state": {"method": "r²SCAN+U+rVV10", "program": "dft", "energy_above_hull_meV_per_atom": 0, "magnetic_order": "ferromagnetic", "kind_of_order_is_decided_in_this_method": false}, "notes_on_the_results": {"notes": ["The zone's boundary is listed only where a wave doubles the cell. The softest mode there has 67% of its kinetic energy on Cl and 33% on Cr, and moves the atoms mostly along a.", "The displacements are rough, since they rest on long waves that slide layers, chains or molecules past one another.", "The forces are those of its calculated ferromagnetic order at 0 K.", "The remaining notes are on the crystal's structure and ground state.", "The magnetic order is undecided, since the lowest states are too close to rank with confidence.", "The gap depends on the order: in r²SCAN+U+rVV10 and on the same k-points, another state, with opposed spins and no net moment, has a gap that is 0.20 eV wider."]}, "run_times": {"this_property": ["r²SCAN+U+rVV10 single point (8 atoms, 128 k-points, spin-polarised): 26 s on 4 vCPUs (AMD EPYC).", "r²SCAN+U+rVV10 single point, 59 runs (spin-polarised): from 9 s (8 atoms, 128 k-points) to 28 s (16 atoms, 64 k-points) on 16 vCPUs (AMD EPYC), summing to 19 min.", "PBEsol+U single point (8 atoms, 60 k-points, spin-polarised): 9 s on 4 vCPUs (AMD EPYC).", "PBEsol+U relaxation, 2 runs (8 atoms, 60 k-points, spin-polarised): 11 s (2 steps) and 17 s (8 steps) on 4 vCPUs (AMD EPYC).", "PBEsol+U relaxation (8 atoms, 192 k-points, spin-polarised, 2 steps): 10 s on 16 vCPUs (AMD EPYC).", "PBEsol+U single point with band energies, 2 runs (8 atoms, 192 k-points, spin-polarised): 11 s (bands at 119 k-points) and 16 s (bands at 75 k-points) on 16 vCPUs (AMD EPYC).", "PBEsol+U single point with band energies (8 atoms, 192 k-points, bands at 17 k-points, spin-polarised): 17 s on 4 vCPUs (AMD EPYC).", "PBEsol+U DFPT permittivity and Born charges with their ground state (8 atoms, 84 k-points, further k-points of its own for the field's response, spin-polarised): 28 s on 16 vCPUs (AMD EPYC).", "phonopy, phonon spectrum and thermal properties from given force constants (8 atoms): 2 s on 4 vCPUs (AMD EPYC).", "phonopy, phonon density of states from given force constants (8 atoms): 2 s on 4 vCPUs (AMD EPYC).", "phonopy, phonon dispersion from given force constants (8 atoms): 1 s on 4 vCPUs (AMD EPYC).", "Together these used 5.3 vCPU-hours."]}}